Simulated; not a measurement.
{"formula": "LaTcO4Cl", "space_group": "C2/m", "property": "orbital make-up of the electronic states", "method": {"name": "r²SCAN, with Löwdin's projections of the states", "program": "our DFT code", "known_error": "In our tests on 61 crystals, our DFT code and VASP agreed within 0.05 eV on a centre and 1 point on a share nine times in ten, but another choice of orbitals often changes a share by 10 to 60% of itself, and typically moves a centre by 0.1 eV, or by 0.3 for an early metal's d and 0.7 for a metal's p."}, "notes": ["Our DFT code projects the states on free atoms' orbitals, made orthogonal by Löwdin's method, and our own script averages over energy, so counts and shares are approximate.", "A shell's centre is the mean energy of the middle 80% of its filled states, over all its element's atoms, and its marks are the means around their 10% and 90% points. Its count includes its share of the bonds, so a formally empty shell has one too.", "What a shell has below the lowest energy that is counted, as in the 2s bands of N, O and F, is left out, so its count can be short.", "Energies are from the valence-band top, and states are counted down to −12 eV. A shell may have gaps between its marks, so its centre is a mean and needn't be a level. Weight in a distant band can pull a mark far out, and the centre too.", "The shares of the highest filled and the lowest empty state are means over any states that are degenerate with them. Those within 0.3 eV can differ, since a flatter band nearby can outweigh that state.", "The rest of the states lies in shells that aren't named, such as most elements' outer s, or in no orbital, as between the atoms. Most metals' empty p shells aren't projected on, so their neighbours' counts and shares take in part of that weight.", "The d shell of La is wide enough to take in part of the neighbours' states, so its weight in the filled states can be too high.", "The f shell of La is empty in the free atom, so its count is mixed in from other states, and its weight in the filled states depends much on the projection.", "The remaining notes are on the crystal's structure and ground state.", "r²SCAN can choose the wrong magnetic order, or give one to a crystal that really has none."], "caution": "The crystal's structure or ground state is in some doubt; see the notes after the results.", "structure": {"cell": {"a": 10.651, "b": 7.426, "c": 7.036, "beta": 103.69}, "sites": [["La", "4i", 0.2195, 0, 0.1104], ["Tc", "4i", 0.3678, 0, 0.7215], ["O", "4i", 0.2828, 0, 0.4807], ["O", "4i", 0.466, 0, 0.2234], ["O", "8j", 0.1901, 0.3234, 0.1431], ["Cl", "4i", 0.0173, 0, 0.7616]], "relaxed_in": "r²SCAN", "starting_structure": "a calculated one from the Alexandria database"}, "values": {"filled_shells": {"La 5d": {"electrons_per_atom": 1.1, "centre_eV": -4.43, "lower_mark_eV": -6.8, "upper_mark_eV": -2.3}, "La 4f": {"electrons_per_atom": 0.2, "centre_eV": -3.46, "lower_mark_eV": -6.0, "upper_mark_eV": -1.6}, "Tc 4d": {"electrons_per_atom": 4.4, "centre_eV": -6.11, "lower_mark_eV": -7.0, "upper_mark_eV": -1.7}, "O 2p": {"electrons_per_atom": 4.7, "centre_eV": -4.44, "lower_mark_eV": -6.7, "upper_mark_eV": -2.8}, "Cl 3p": {"electrons_per_atom": 5.4, "centre_eV": -2.47, "lower_mark_eV": -3.4, "upper_mark_eV": -1.9}}, "shares_within_0.3_eV_of_the_valence_band_top_percent": {"Tc 4d": 50, "O 2p": 42, "La 5d": 3, "La 4f": 1, "Cl 3p": 1, "the rest": 3}, "shares_within_0.3_eV_of_the_conduction_band_bottom_percent": {"Tc 4d": 50, "O 2p": 39, "La 5d": 7, "La 4f": 2, "Cl 3p": 1, "the rest": 2}, "shares_of_the_highest_filled_state_percent": {"Tc 4d": 50, "O 2p": 43, "La 5d": 2, "Cl 3p": 2, "La 4f": 1, "the rest": 3}, "shares_of_the_lowest_empty_state_percent": {"Tc 4d": 49, "O 2p": 33, "La 5d": 12, "Cl 3p": 3, "La 4f": 1, "the rest": 1}}, "ground_state": {"method": "r²SCAN", "program": "our DFT code", "energy_above_hull_meV_per_atom": 29, "magnetic_order": "antiferromagnetic", "kind_of_order_is_decided_in_this_method": false}, "notes_on_the_results": {"notes": ["The remaining notes are on the crystal's structure and ground state.", "The magnetic order is undecided, since the lowest states are too close to rank with confidence.", "The gap depends on the order: in r²SCAN and on the same k-points, another state, with a net moment of 1.0 μB per formula unit, has a gap that is 0.17 eV narrower.", "Without a U, the gap in r²SCAN of a compound with moments on an open d shell can be several times too narrow."]}, "run_times": {"this_property": ["Our DFT code, r²SCAN single point with density of states (28 atoms, 75 k-points, 324-point k-mesh for the density of states, spin-polarised): 3.6 min on 16 vCPUs (Intel Xeon)."]}}